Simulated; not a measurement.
{"formula": "YBiSe3", "space_group": "R3m", "property": "effective masses", "method": {"name": "HSE06 with spin–orbit coupling and without phonons, as the bare bands' conductivity masses, averaged over each edge's carriers at 300 K", "program": "dft"}, "notes": ["Coordinates of k are in the reciprocal axes of the conventional cell.", "The remaining notes are on the crystal's structure and ground state.", "Without spin–orbit coupling, the gap in r²SCAN+rVV10 of a compound of Pb, Bi or Po can be far wider than the real one, as it is in PbTe and Bi₂Te₃.", "With spin–orbit coupling a gap in r²SCAN+rVV10 is usually too narrow, so it needn't be nearer the real one than the gap without."], "caution": "Some of these results are doubtful; see the notes after them.", "values": {"electron_mass_mₑ": 0.47, "electron_mass_in_the_lightest_direction_mₑ": 0.38, "electron_mass_in_the_heaviest_direction_mₑ": 0.83, "electron_density_of_states_mass_mₑ": 0.63, "effective_density_of_conduction_states_at_300_K_per_cm3": 1.3e+19, "hole_mass_mₑ": 0.55, "hole_mass_in_the_lightest_direction_mₑ": 0.45, "hole_mass_in_the_heaviest_direction_mₑ": 0.61, "hole_density_of_states_mass_mₑ": 0.72, "effective_density_of_valence_states_at_300_K_per_cm3": 1.5e+19}, "structure": {"cell": {"a": 4.126, "c": 29.047}, "sites": [["Y", "3a", 0, 0, 0], ["Bi", "3a", 0, 0, 0.201], ["Se", "3a", 0, 0, 0.3815], ["Se", "3a", 0, 0, 0.6048], ["Se", "3a", 0, 0, 0.8151]], "relaxed_in": "r²SCAN+rVV10", "starting_structure": "a calculated one, made by putting other elements into a structure from the Materials Project or the Crystallography Open Database and relaxing it with the learned potential PET-OMat"}, "ground_state": {"method": "r²SCAN+rVV10", "program": "dft", "energy_above_hull_meV_per_atom": 36, "magnetic_order": "none"}, "notes_on_the_results": {"notes": ["Electrons at 300 K, from the DFT code's levels in HSE06, with spin–orbit coupling. The sums are on a k-mesh of 25,392 points, which is filled where there are carriers. HSE06's levels were found at 67 distinct points, and give a gap of 0.72 eV. The electrons lie in one valley at the zone-boundary point k = (0, 0, 1.5).", "Over all their valleys, the conductivity mass is 0.38 mₑ in the ab plane and 0.83 along c, with a harmonic mean of 0.47. The density-of-states mass is 0.63 mₑ, and so the complexity factor is 1.6, which is that mass over the conductivity mass's harmonic mean in all three directions, both unrounded, to the power 3/2. Among the calculated states within 0.1 eV of the edge, the next band lies at least 1.45 eV higher at the same wavevector.", "The sums are corrected by the error that their k-mesh leaves in r²SCAN, which changes the mean mass by 3%.", "The edge itself lies off its valley's centre, 0.09 eV nearer the gap, where the first two levels part. The distance to the next band is taken from their mean.", "Holes at 300 K, from the DFT code's levels in HSE06, with spin–orbit coupling. The sums are on a k-mesh of 16,200 points, which is filled where there are carriers. HSE06's levels were found at 61 distinct points, and give a gap of 0.72 eV. The holes lie in one valley at the zone-boundary point k = (0, 0, 1.5).", "Over all their valleys, the conductivity mass is 0.61 mₑ in the ab plane and 0.45 along c, with a harmonic mean of 0.55. The density-of-states mass is 0.72 mₑ, and so the complexity factor is 1.5, which is that mass over the conductivity mass's harmonic mean in all three directions, both unrounded, to the power 3/2. Among the calculated states within 0.1 eV of the edge, the next band lies at least 0.43 eV lower at the same wavevector.", "The edge itself lies off its valley's centre, 0.05 eV nearer the gap, where the first two levels part. The distance to the next band is taken from their mean."], "on_the_method": {"known_error": "We have no test on so narrow a gap, and in our tests on 15 crystals without moments and with gaps over 1 eV, HSE06's electron masses were typically 10% from the measured ones, while holes' are less sure."}}, "run_times": {"this_property": ["HSE06 single point with band energies (5 atoms, 121 k-points, bands at 2 k-points): 57 s on 16 vCPUs (Intel Xeon).", "r²SCAN single point with band energies, 2 runs (5 atoms, 49 k-points, bands at 74 k-points): 17 to 20 s each on 4 vCPUs.", "r²SCAN+SOC single point with band energies, 6 runs (5 atoms, 49 k-points): from 16 s (bands at 59 k-points) to 33 s (bands at 74 k-points) on 16 vCPUs, summing to 2.4 min.", "r²SCAN+SOC single point with band energies, 12 runs (5 atoms, 49 k-points): from 22 s (bands at 1 k-point) to 65 s (bands at 27 k-points) on 4 vCPUs, summing to 7.9 min.", "HSE06+SOC single point with band energies, 10 runs (5 atoms, 50 k-points): from 1.7 min (bands at 1 k-point) to 10 min (bands at 21 k-points) on 16 vCPUs, summing to 60 min.", "Together these used 17 vCPU-hours."]}}